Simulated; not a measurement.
{"reaction": "B(OiPr)3 → B(OiPr)2 + OiPr", "what": "Loss of OiPr from triisopropoxyborane as a radical, in the gas", "ligands": {"OiPr": "isopropoxo"}, "about": "Each species is calculated as one uncharged molecule in vacuum, in its lowest form found, whatever its form in a real solid, liquid or vapour. Molecules are chosen to fill series, and some have never been made.", "series": ["Loss of OiPr from M(OiPr)3 as a radical, in the gas", "Loss of X from B(OiPr)2X as a radical, in the gas", "Loss of X from BX3 as a radical, in the gas", "Loss of OiPr from B(OiPr)2Z as a radical, in the gas", "Loss of OiPr from B(OiPr)Z2 as a radical, in the gas", "Loss of OiPr from B(OiPr)ₙ(NMe2)₃₋ₙ as a radical, in the gas", "Loss of OiPr from B(OiPr)ₙCl₃₋ₙ as a radical, in the gas"], "method": {"program": "The DFT code, in Gaussian basis sets, with all electrons and scalar relativity (X2C).", "structures": "Shapes, conformers and spins were searched with the learned potential OrbMol-v2. The lowest few of each spin were then relaxed in PBE0-D3(BJ), which also gave the harmonic vibrations. That used x2c-TZVPPall on C and H, and the energies' basis on other atoms.", "energies": "Single points on those structures, each with a search for lower electronic states, in x2c-TZVPPall (quadruple zeta from K on) with added diffuse functions, and with no counterpoise correction. Open shells are unrestricted, and so is a singlet where that lowers it. Each species has the spin that is lowest in ωB97M-V, which is the main method. ωB97M(2) is a double hybrid.", "CCSD(T)": "On restricted Hartree–Fock orbitals, in x2c-TZVPPall, plus MP2's change on going to x2c-QZVPPall with added diffuse functions. Hf to Hg instead have cc-pwCVTZ-PP and cc-pwCVQZ-PP, with core potentials. The valence is correlated, with any shells just under it, and the rest is frozen. It isn't extrapolated to a complete basis.", "thermal_terms": "An ideal gas at 1 bar, of rigid rotors with PBE0-D3(BJ)'s unscaled harmonic vibrations. The entropy of modes under about 100 cm⁻¹ is damped by Grimme's formula. Only one conformer counts, so entropies and free energies of floppy molecules are rough. All the methods share these terms, and the spin–orbit shift.", "charges_and_bond_orders": "Intrinsic charges and spin populations come from the DFT code's own form of intrinsic atomic orbitals, and bond orders are Wiberg–Mayer indices in similar orbitals.", "spin_orbit_coupling": "Only degenerate radicals' first-order lowering is counted, from their PBE0 orbitals, or for a free atom from the DFT code's built-in PBE atom."}, "check_against_measurements": "This reaction counts as unchecked, as the check had too few cases like it. On 36 measured main-group bond enthalpies (nearly all to H, halogens or alkyls, and none of them to Ga or In), ωB97M-V is off by a mean of 10 kJ/mol (3.1%), and passes the marks that were set beforehand.", "check_of_the_search": "Of 139 random reactions that were searched again, with 2.5 times the effort and other random starts, 0 of 263 species and 2 of 32 saddles came out over 4 kJ/mol lower. The largest fall in a barrier was 41 kJ/mol (13%). The reaction enthalpies moved by a mean of 0.1 kJ/mol (0.04%). That leaves out 1 whose repeat hadn't ended.", "products_less_reactants": {"enthalpy_at_298_K_kJ_per_mol": {"ωB97M-V": 574.2, "PBE0-D3(BJ)": 542.4, "r²SCAN-D4": 533.0, "ωB97M(2)": 571.7, "CCSD(T)": 574.2}, "agreement": "The 5 values agree on its sign. They span 41 kJ/mol, or 7% of ωB97M-V's.", "its_parts_kJ_per_mol": {"ωB97M-V electronic energy": 590.5, "spin–orbit shift": 0.0, "PBE0-D3(BJ) zero-point energy": -19.1, "heating to 298 K": 2.8}, "PBE0-D3(BJ)_entropy_at_298_K_J_per_mol_K": 213, "ωB97M-V_Gibbs_energy_at_1_bar_kJ_per_mol": {"298 K": 511, "500 K": 465, "700 K": 419}, "D3(BJ)_dispersion's_part_of_PBE0's_value_kJ_per_mol": 14.6}, "the_broken_bond_in_PBE0-D3(BJ)": {"ligand": "OiPr", "distances_Å": {"B–O": 1.364}, "bond_order": 1.07, "relaxed_force_constant_N_per_m": 602, "ligand's_intrinsic_charge_e": -0.22, "ligand's_Bader_charge_e": -0.79, "electronic_energy_to_part_the_unrelaxed_fragments_kJ_per_mol": 570, "their_relaxation_afterwards_kJ_per_mol": {"the rest": -5, "the ligand": -6}}, "ceilings_on_the_rate": {"method": "A rough ceiling, as no path was searched: the equilibrium constant, times the rate at which the two products would rejoin if every collision of hard spheres 5 Å across did so, and at most kT/h. A barrier to rejoining, a change of spin or the need to line up makes the real rate lower, perhaps by powers of ten. It's the forward rate alone, in the high-pressure limit, so a small molecule at a reactor's pressure can be far slower, and a surface far faster. The rates aren't checked against measurements, and an error of 10 kJ/mol changes one 8-fold at 300 °C. The methods share their entropies, whose error can be tenfold too, and isn't in the spread.", "200 °C": {"log10_of_the_rate_per_s": {"ωB97M-V": -42.2, "PBE0-D3(BJ)": -38.7, "r²SCAN-D4": -37.7, "ωB97M(2)": -41.9, "CCSD(T)": -42.2}, "spread_across_methods_in_powers_of_ten": 4.6, "in_ωB97M-V": {"set_by": "the products' parting", "ΔH_kJ_per_mol": 574, "log10_of_the_prefactor_of_exp(−ΔH/RT)_per_s": 21.1}}, "300 °C": {"log10_of_the_rate_per_s": {"ωB97M-V": -31.1, "PBE0-D3(BJ)": -28.2, "r²SCAN-D4": -27.4, "ωB97M(2)": -30.9, "CCSD(T)": -31.1}, "spread_across_methods_in_powers_of_ten": 3.8, "in_ωB97M-V": {"set_by": "the products' parting", "ΔH_kJ_per_mol": 573, "log10_of_the_prefactor_of_exp(−ΔH/RT)_per_s": 21.1}}, "400 °C": {"log10_of_the_rate_per_s": {"ωB97M-V": -23.3, "PBE0-D3(BJ)": -20.8, "r²SCAN-D4": -20.1, "ωB97M(2)": -23.1, "CCSD(T)": -23.3}, "spread_across_methods_in_powers_of_ten": 3.2, "in_ωB97M-V": {"set_by": "the products' parting", "ΔH_kJ_per_mol": 572, "log10_of_the_prefactor_of_exp(−ΔH/RT)_per_s": 21.1}}}, "species": [{"species": "B(OiPr)3", "name": "triisopropoxyborane", "formula": "C9H21BO3", "spin": "singlet", "starts_relaxed": {"by the learned potential": 48, "by DFT, until clearly higher": 2}, "in_PBE0-D3(BJ)": {"bonds_to_the_centre": [{"ligand": "OiPr", "count": 3, "distances_Å": {"B–O": 1.364}, "bond_order": 1.07, "relaxed_force_constant_N_per_m": 602, "ligand's_intrinsic_charge_e": -0.22}], "angles_degrees": {"O–B–O": [120]}, "centre's_charge_e": {"intrinsic": 0.66, "Bader": 2.38}, "dipole_moment_D": 0.06, "highest_filled_level_eV": -7.9, "orbital_gap_eV": 7.71, "zero_point_energy_kJ_per_mol": 793.7, "entropy_at_298_K_J_per_mol_K": 528, "strongest_harmonic_infrared_bands_[cm⁻¹,km/mol]": [[1161, 260], [1368, 554], [1408, 219], [1442, 819], [3134, 272]], "atoms_Å": "B 0.000 0.000 0.000; C -1.030 2.892 -0.796; C -1.024 1.575 -1.545; C -2.191 1.446 -2.498; O -1.111 0.496 -0.617; H -1.949 2.991 -0.215; H -0.971 3.730 -1.494; H -0.178 2.950 -0.119; H -0.085 1.484 -2.099; H -2.163 2.240 -3.246; H -2.164 0.485 -3.012; H -3.135 1.517 -1.953; C 2.590 0.746 1.672; C 2.407 0.031 0.349; C 3.565 0.257 -0.596; O 1.230 0.510 -0.296; H 1.737 0.562 2.327; H 3.491 0.394 2.177; H 2.683 1.822 1.509; H 2.290 -1.041 0.537; H 4.494 -0.112 -0.158; H 3.398 -0.262 -1.541; H 3.680 1.323 -0.805; C -1.173 -2.987 1.681; C -1.390 -1.555 1.251; C -2.018 -0.711 2.341; O -0.117 -1.017 0.901; H -0.516 -3.025 2.553; H -2.123 -3.457 1.943; H -0.711 -3.565 0.879; H -2.034 -1.531 0.367; H -1.377 -0.701 3.226; H -2.158 0.314 1.998; H -2.992 -1.113 2.626"}}, {"species": "B(OiPr)2", "name": "diisopropoxoboron", "formula": "C6H14BO2", "spin": "doublet", "⟨S²⟩_in_ωB97M-V": 0.752, "starts_relaxed": {"by the learned potential": 32, "by DFT, until clearly higher": 3}, "in_PBE0-D3(BJ)": {"bonds_to_the_centre": [{"ligand": "OiPr", "count": 2, "distances_Å": {"B–O": 1.34}, "bond_order": 1.22, "relaxed_force_constant_N_per_m": 653, "ligand's_intrinsic_charge_e": -0.17}], "angles_degrees": {"O–B–O": [122]}, "centre's_charge_e": {"intrinsic": 0.34, "Bader": 1.63}, "centre's_intrinsic_spin_population": 0.88, "dipole_moment_D": 1.0, "highest_filled_level_eV": -5.41, "orbital_gap_eV": 4.24, "zero_point_energy_kJ_per_mol": 526.6, "entropy_at_298_K_J_per_mol_K": 442, "strongest_harmonic_infrared_bands_[cm⁻¹,km/mol]": [[1145, 204], [1366, 191], [1480, 552], [1488, 203], [3137, 163]], "atoms_Å": "B 0.000 0.000 0.000; C -2.478 2.327 -0.466; C -2.081 0.919 -0.848; C -3.270 0.007 -1.043; O -1.269 0.381 0.200; H -1.596 2.954 -0.332; H -3.103 2.770 -1.243; H -3.041 2.320 0.469; H -1.484 0.944 -1.766; H -3.916 0.388 -1.836; H -2.946 -0.998 -1.314; H -3.853 -0.056 -0.122; C 2.203 -2.389 1.116; C 2.103 -0.914 0.796; C 2.990 -0.063 1.676; O 0.747 -0.503 0.992; H 1.548 -2.970 0.465; H 1.909 -2.571 2.152; H 3.227 -2.739 0.980; H 2.363 -0.749 -0.255; H 4.036 -0.351 1.555; H 2.890 0.992 1.418; H 2.715 -0.189 2.725"}}, {"species": "OiPr", "name": "isopropoxyl radical", "formula": "C3H7O", "smiles": "CC(C)[O]", "spin": "doublet", "⟨S²⟩_in_ωB97M-V": 0.754}], "run_times": ["search over shapes, conformers and spins, with the learned potential OrbMol-v2, 3 runs (11 to 34 atoms): 14 to 171 s each on 4 vCPUs (AMD EPYC).", "PBE0-D3(BJ) relaxations and vibrations, in the DFT code (34 atoms): 177 s on 16 vCPUs (AMD EPYC).", "single points in four functionals, with PBE0's charges and bond orders, in the DFT code (34 atoms): 129 s on 16 vCPUs (AMD EPYC).", "PBE0-D3(BJ) relaxations and vibrations, in the DFT code (23 atoms): 233 s on 8 vCPUs (AMD EPYC).", "single points in four functionals, with PBE0's charges and bond orders, in the DFT code (23 atoms): 100 s on 8 vCPUs (AMD EPYC).", "PBE0-D3(BJ) relaxations and vibrations, in the DFT code (11 atoms): 35 s on 4 vCPUs (AMD EPYC).", "single points in four functionals, with PBE0's charges and bond orders, in the DFT code (11 atoms): 49 s on 4 vCPUs (AMD EPYC).", "CCSD(T) in a triple-zeta basis, and MP2 in a quadruple-zeta one, in the DFT code (34 atoms): 54 s on one H200.", "CCSD(T) in a triple-zeta basis, and MP2 in a quadruple-zeta one, in the DFT code (23 atoms): 33 s on one H100.", "CCSD(T) in a triple-zeta basis, and MP2 in a quadruple-zeta one, in the DFT code (11 atoms): 95 s on 8 vCPUs (AMD EPYC).", "PBE0-D3(BJ) single points of the two unrelaxed fragments, in the DFT code (23 atoms): 11 s on 8 vCPUs (AMD EPYC)."]}